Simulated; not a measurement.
{"guest": "Zn", "face": "TiSi(210)", "about": "Zn in place of Ti, from the face inwards. That bears on whether it gathers at the face of a growing film of TiSi, or is buried in it. The face was cut from the crystal with a = 6.52, b = 3.63, c = 4.99 Å, with Si and Ti outermost.", "method": "Plane-wave PAW DFT in VASP 6.6.1, with its usual datasets at 450 eV. rev-vdW-DF2 made the structures, from the proposals of the learned potential PET-MAD. RPBE, BEEF-vdW and r²SCAN+rVV10 are single points on those, with all lengths scaled to each one's own lattice. The face is an ideal one, in a small cell with no other defect, and energies are electronic unless they say otherwise. The slab is Ti40Si40, 10.6 Å thick with its lowest 24 atoms held, in a cell of 0.97 nm² by 24 Å. Its k-mesh is 2×2 shifted for structures and 3×4 shifted for energies, which are extrapolated from a Gaussian smearing of 0.2 eV, and have a dipole correction. The slab's runs have no spin, and each state was tested for a magnet from one start in rev-vdW-DF2. Against rev-vdW-DF2's, lengths are +1.0% in RPBE, +0.1% in BEEF-vdW, -0.2% in r²SCAN+rVV10. The guest is counted from solid Zn, and the atom that it replaces from solid Ti, which needn't be in equilibrium with this compound.", "search": "One Ti atom was replaced in each of 4 of its planes. At each site, PET-MAD relaxed 32 starts up to 1.5 Å off the site, and DFT the lowest one or two that stayed within 2.4 Å of it and left the other atoms on theirs. Any structure in which whole planes of the film had slid was set aside, even if lower, since these values are for the unfaulted film. The guest may be lower between the atoms, on top of the face, or where a neighbour has filled the site, none of which is sought here, and nor is any barrier.", "known_errors": ["Our check against measurements, mostly quoted ones, had only lone atoms in pure metals, with no halogen and only two on a lattice site. It added the interstitials' zero-point energies. For the deepest H's energy against the enthalpy of solution in the bulk, in 14 cases (H), rev-vdW-DF2 was off by a mean 0.11 eV (24% of their mean size), and by 21% in the changes between them, which met our mark. The first figure is 42% in RPBE, 52% in BEEF-vdW and 23% in r²SCAN+rVV10. For the face's state against the deepest, beside the enthalpy of segregation, in 15 cases (C, S, Si and H), rev-vdW-DF2 was off by a mean 0.29 eV (23% of their mean size), and by 56% in the changes between them, which missed our mark. The first figure is 25% in RPBE, 25% in BEEF-vdW and 30% in r²SCAN+rVV10. Those on a lattice site were off by 0.70 eV (50%) and 0.75 eV (79%), against measurements that we had marked beforehand as weak.", "In random samples, the differences between a case's states and tops moved by a mean 0.01 eV (1% of their mean size) and at most 0.10 eV, in 174 cases, with two more k-points each way in rev-vdW-DF2. Lone atoms' formation energies then moved by a mean 0.01 eV (1% of their mean size) and at most 0.14 eV, in 171 cases. The Bader charges' grid wasn't tested.", "Our DFT code, a second code with its own datasets, differed on the energies between states and tops by a mean 0.02 eV (1% of their mean size) and at most 0.14 eV, in 122 cases, and in r²SCAN+rVV10 by a mean 0.02 eV (1% of their mean size) and at most 0.15 eV, in 122 cases. It didn't repeat the formation energies.", "On lattice sites, a larger slab moved those differences in rev-vdW-DF2 by a mean 0.11 eV (13% of their mean size) and at most 0.53 eV, in 18 cases, and the formation energies by a mean 0.09 eV (5% of their mean size) and at most 0.59 eV, in 20 cases.", "Between the atoms, a larger slab moved those differences in rev-vdW-DF2 by a mean 0.08 eV (4% of their mean size) and at most 0.37 eV, in 9 cases, and the formation energies by a mean 0.05 eV (4% of their mean size) and at most 0.20 eV, in 9 cases.", "With three times the starts, on the same potential, 1 of 119 states and 1 of 15 tops were new or over 0.05 eV lower."], "sites": [{"site_under_the_outermost_atoms_Å": 0.4, "the_guest_lies": "in the site", "formation_energy_eV": {"rev-vdW-DF2": 1.36, "RPBE": 1.37, "BEEF-vdW": 1.38, "r²SCAN+rVV10": 1.52, "range": "0.16 eV, 11% of their mean size", "signs": "agree"}, "energy_over_that_at_5.1_Å_eV": {"rev-vdW-DF2": -1.79, "RPBE": -1.68, "BEEF-vdW": -1.78, "r²SCAN+rVV10": -1.84, "range": "0.16 eV, 9% of their mean size", "signs": "agree"}, "in_rev-vdW-DF2": {"move_off_the_site_Å": 0.17, "height_over_the_clean_face's_outermost_atoms_Å": -0.39, "nearest_neighbours_Å": {"Si": [2.48, 2.55, 2.64, 2.64, 2.71]}, "bader_charge_e": 0.17, "largest_move_of_a_film_atom_Å": 0.08, "it_and_its_neighbours_Å": "Zn 0.00 0.00 -0.39; Si -1.53 1.92 -0.71; Si 1.01 -0.92 -2.54; Si 2.42 0.99 -0.03; Si -1.46 -2.16 0.01; Si 0.81 -2.57 -0.69"}}, {"site_under_the_outermost_atoms_Å": 0.8, "the_guest_lies": "in the site", "formation_energy_eV": {"rev-vdW-DF2": 2.01, "RPBE": 1.98, "BEEF-vdW": 2.01, "r²SCAN+rVV10": 2.24, "range": "0.26 eV, 13% of their mean size", "signs": "agree"}, "energy_over_that_at_5.1_Å_eV": {"rev-vdW-DF2": -1.13, "RPBE": -1.07, "BEEF-vdW": -1.14, "r²SCAN+rVV10": -1.12, "range": "0.07 eV, 6% of their mean size", "signs": "agree"}, "in_rev-vdW-DF2": {"move_off_the_site_Å": 0.4, "height_over_the_clean_face's_outermost_atoms_Å": -0.45, "nearest_neighbours_Å": {"Si": [2.59, 2.6, 2.63, 2.74, 2.83, 3.07], "Ti": [3.1, 3.16]}, "bader_charge_e": 0.22, "largest_move_of_a_film_atom_Å": 0.11, "it_and_its_neighbours_Å": "Zn 0.00 0.00 -0.45; Si 2.58 0.03 -0.68; Si -0.64 2.46 0.07; Si -2.35 -1.15 -0.76; Si 1.68 -2.10 0.05; Si 0.09 0.00 -3.27; Si -2.13 0.48 -2.60; Ti -0.67 -3.03 -0.42; Ti 1.97 2.47 -0.39"}}, {"site_under_the_outermost_atoms_Å": 3.1, "the_guest_lies": "in the site", "formation_energy_eV": {"rev-vdW-DF2": 2.85, "RPBE": 2.79, "BEEF-vdW": 2.9, "r²SCAN+rVV10": 3.08, "range": "0.29 eV, 10% of their mean size", "signs": "agree"}, "energy_over_that_at_5.1_Å_eV": {"rev-vdW-DF2": -0.3, "RPBE": -0.26, "BEEF-vdW": -0.26, "r²SCAN+rVV10": -0.29, "range": "0.04 eV, 14% of their mean size", "signs": "agree"}, "in_rev-vdW-DF2": {"move_off_the_site_Å": 0.56, "height_over_the_clean_face's_outermost_atoms_Å": -2.6, "nearest_neighbours_Å": {"Si": [2.55, 2.58, 2.59, 2.66, 2.76, 3.1], "Ti": [2.68, 3.04, 3.07]}, "bader_charge_e": 0.1, "largest_move_of_a_film_atom_Å": 0.37, "it_and_its_neighbours_Å": "Zn 0.00 0.00 -2.60; Si -2.09 -1.22 -3.38; Si -0.48 2.53 -2.51; Si 0.38 -1.15 -0.31; Si 1.80 -1.96 -2.54; Ti -0.24 1.33 -0.29; Si 2.65 0.11 -3.37; Ti -2.21 -1.15 -0.85; Ti -2.76 1.35 -2.65; Si 0.29 0.04 -5.68"}}, {"site_under_the_outermost_atoms_Å": 5.1, "the_guest_lies": "in the site", "formation_energy_eV": {"rev-vdW-DF2": 3.15, "RPBE": 3.05, "BEEF-vdW": 3.15, "r²SCAN+rVV10": 3.36, "range": "0.31 eV, 10% of their mean size", "signs": "agree"}, "in_rev-vdW-DF2": {"move_off_the_site_Å": 0.18, "height_over_the_clean_face's_outermost_atoms_Å": -5.22, "nearest_neighbours_Å": {"Si": [2.46, 2.58, 2.59, 2.66, 2.67, 2.84, 2.86]}, "bader_charge_e": 0.25, "largest_move_of_a_film_atom_Å": 0.08, "it_and_its_neighbours_Å": "Zn 0.00 0.00 -5.22; Si -1.54 1.84 -5.76; Si 0.98 -0.94 -7.41; Si -1.43 -2.15 -4.96; Si 2.45 1.01 -4.95; Si 0.01 -0.15 -2.56; Si 0.79 -2.68 -5.75; Si 0.94 1.93 -3.32"}}], "run_times": ["rev-vdW-DF2 single points on a crystal at several volumes in VASP, 3 runs (2 to 8 atoms): 471 to 549 s each on 16 vCPUs (AMD EPYC, Intel Xeon).", "RPBE single points on a crystal at several volumes in VASP, 3 runs (2 to 8 atoms): 47 to 211 s each on 16 vCPUs (AMD EPYC, Intel Xeon).", "BEEF-vdW single points on a crystal at several volumes in VASP, 3 runs (2 to 8 atoms): 263 to 566 s each on 16 vCPUs (AMD EPYC, Intel Xeon).", "r²SCAN+rVV10 single points on a crystal at several volumes in VASP, 3 runs (2 to 8 atoms): 160 to 863 s each on 16 vCPUs (AMD EPYC).", "a search with the learned potential PET-MAD, 5 runs (80 atoms): 58 to 100 s each on 16 vCPUs (AMD EPYC).", "rev-vdW-DF2 relaxation of a slab in VASP, with the learned potential PET-MAD choosing the steps, 6 runs (80 atoms): 752 to 2,825 s each on 16 vCPUs (AMD EPYC, Intel Xeon).", "rev-vdW-DF2 single point on a slab in VASP, with Bader's charges by critic2, 5 runs (80 atoms): 3,946 to 5,090 s each on 16 vCPUs (AMD EPYC, Intel Xeon).", "RPBE, BEEF-vdW and r²SCAN+rVV10 single points on a slab in VASP, 5 runs (80 atoms): 9,921 to 15,277 s each on 16 vCPUs (AMD EPYC, Intel Xeon).", "rev-vdW-DF2 test for spin in VASP, 5 runs (80 atoms): 1,394 to 8,998 s each on 16 vCPUs (AMD EPYC, Intel Xeon)."]}